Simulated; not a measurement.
{"formula": "NbVO4", "space_group": "C2/c", "property": "band gap", "method": {"name": "HSE06, without phonons or spin–orbit coupling", "program": "dft", "known_error": "In our tests on seven magnetic oxides of Ti or V, HSE06's gap was 0.9 to 2.2 eV wider than the measured one."}, "notes": ["Whether the gap is direct is judged in the zone of the magnetic cell, which is twice as large as the crystal's primitive cell and folds its bands.", "HSE06 can hold up moments and open a false gap in a compound that is really a metal, as many with one d electron or a mixed valence are.", "The remaining notes are on the crystal's structure and ground state.", "r²SCAN+U can choose the wrong magnetic order, or give one to a crystal that really has none."], "caution": "The crystal's structure or ground state is in some doubt; see the notes after the results.", "structure": {"cell": {"a": 6.596, "b": 10.305, "c": 4.872, "beta": 132.5}, "sites": [["Nb", "4e", 0, 0.1314, 0.25], ["V", "4e", 0, 0.5975, 0.25], ["O", "8f", 0.199, 0.2905, 0.6786], ["O", "8f", 0.2384, 0.0357, 0.7364]], "relaxed_in": "r²SCAN+U (U = 1 eV on V)", "starting_structure": "a calculated one from the Materials Project"}, "values": {"band_gap_eV": 2.19, "gap_type": "indirect", "least_direct_gap_eV": 2.23, "sizes_of_the_largest_moments_within_atomic_spheres_μB": {"V": 1.5}}, "ground_state": {"method": "r²SCAN+U", "program": "dft", "energy_above_hull_meV_per_atom": 78, "band_gap_eV": 1.05, "magnetic_order": "antiferromagnetic"}, "notes_on_the_results": {"notes": ["The remaining notes are on the crystal's structure and ground state.", "The crystal lies 78 meV per atom above another structure of this formula, one from OQMD in space group C2/m."]}, "run_times": {"this_property": ["HSE06 single point with band energies (24 atoms, 32 k-points, bands at 8 k-points, spin-polarised): 54 s on 16 vCPUs (AMD EPYC)."]}}